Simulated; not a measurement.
{"formula": "Ca5Sb3", "space_group": "P6_3/mcm", "property": "a calculation that gave no result", "of": {"calculation": "magnetocrystalline anisotropy", "settings": {"functional": "r2SCAN", "self-consistent": false}}, "method": {"name": "magnetocrystalline anisotropy, for the crystal as relaxed in r²SCAN+rVV10", "program": "dft"}, "notes": ["The remaining notes are on the crystal's structure and ground state.", "A real form can lie above another if it is made at high pressure or temperature. DFT can also misrank two forms, as r²SCAN puts rutile above anatase, and hcp Co above bcc.", "r²SCAN+rVV10 can give a metal moments that are too large, or that the real one lacks, and can choose the wrong order."], "caution": "The crystal's structure or ground state is in some doubt; see the notes after the results.", "structure": {"cell": {"a": 9.012, "c": 6.939}, "sites": [["Ca", "4d", "1/3", "2/3", 0], ["Ca", "6g", 0.2519, 0, 0.25], ["Sb", "6g", 0.6114, 0, 0.25]], "relaxed_in": "r²SCAN+rVV10", "starting_structure": "a measured one from the Crystallography Open Database"}, "ground_state": {"method": "r²SCAN+rVV10", "program": "dft", "energy_above_hull_meV_per_atom": 9, "magnetic_order": "ferromagnetic"}, "notes_on_the_results": {"notes": ["The anisotropy is not settled, since the spins' response to spin–orbit coupling could not be solved.", "The remaining notes are on the crystal's structure and ground state.", "The crystal lies 9 meV per atom above another structure of this formula, one from the Materials Project in space group Pnma.", "The ground state's bands, in r²SCAN+rVV10, touch or overlap only slightly, and that functional can close a real gap."]}, "run_times": {"this_calculation": ["r²SCAN single point with force-theorem magnetic anisotropy, stopped by an error (16 atoms, 96 k-points, spin-polarised): 57 s on 16 vCPUs (AMD EPYC)."]}}